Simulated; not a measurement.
{"formula": "Mn3RhAl4", "space_group": "P2/m", "property": "altermagnetism and spin splitting", "method": {"name": "r²SCAN", "program": "dft", "known_error": "Its classing of a given order agreed with a second analysis for all 137 antiferromagnets in our tests, so it is as sure as the calculated order and structure."}, "notes": ["The remaining notes are on the crystal's structure and ground state.", "r²SCAN can give a metal moments that are too large, or that the real one lacks, and can choose the wrong order.", "r²SCAN's large moments on Mn made several metals' volumes over 5% too large in our tests."], "caution": "The crystal's structure or ground state is in some doubt; see the notes after the results.", "structure": {"cell": {"a": 4.385, "b": 2.874, "c": 8.743, "beta": 97.23}, "sites": [["Mn", "1a", 0, 0, 0], ["Mn", "2m", 0.4533, 0, 0.2453], ["Rh", "1c", 0, 0, 0.5], ["Al", "1e", 0.5, 0.5, 0], ["Al", "1h", 0.5, 0.5, 0.5], ["Al", "2n", 0.0414, 0.5, 0.743]], "relaxed_in": "r²SCAN", "starting_structure": "a calculated one from the Alexandria database"}, "values": {"is_altermagnet": false, "largest_spin_moment_within_a_sphere_μB": 3.11}, "ground_state": {"method": "r²SCAN", "program": "dft", "energy_above_hull_meV_per_atom": 44, "magnetic_order": "antiferromagnetic"}, "notes_on_the_results": {"notes": ["In the calculated order, spins are parallel out to 2.87 Å, and opposed in all of the Mn1–Mn2 pairs at 3.41 Å and in none at 3.97 Å. An element's sites are numbered as they come in the structure. The real crystal's pattern can be another.", "It isn't an altermagnet, since a translation takes one spin's atoms to the other's, which makes the two spins' bands the same at every k-point. None of the orders that were searched is one.", "The remaining notes are on the crystal's structure and ground state.", "The crystal's relaxation began in space group Pmmm with 8 atoms in the primitive cell, and didn't keep that symmetry.", "Against the structure on which the magnetic orders were first compared, the lowest one's relaxation strains the crystal by up to 6.7% and shifts atoms by up to 0.20 Å."]}}